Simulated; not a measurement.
{"formula": "Y2NiGe", "space_group": "P2_1/m", "property": "optical response and colour of a metal", "method": {"name": "r²SCAN", "program": "dft", "known_error": "In our tests on 21 metals, its reflectance near 633 nm missed the measured one by 4 percentage points in the median, but by 19 to 28 in copper, TiN and AuAl₂, and in an earlier test by 38 in VN."}, "notes": ["The spectrum is that of independent particles, without local fields or spin–orbit coupling. The free electrons' damping isn't calculated, but taken as 0.1 eV. The transitions between bands are smeared by 0.1 eV, and their lifetimes, which would smooth peaks and dips, are left out.", "A reflectance is a flat surface's at normal incidence, and the colour is that of its mirror reflection in daylight. They and ε are means over polarisations. The film is free-standing and has that mean ε, and the sunlight is AM1.5G. The sphere is far smaller than the wavelength, and a value for a range is a mean over photon energy.", "The lowest plasmon is taken as the first energy at which ε₁ rises through zero with an ε₂ under 2, or under 5 if that zero is sharp. The strongest peak of energy loss can lie far higher. Over 8 eV ε₁ often grazes zero, so the plasmon can be many eV wide, and another zero could have counted. Its energy hasn't been tested against measurement."], "values": {"unscreened_plasma_energy_of_free_electrons_eV": 2.07, "least_unscreened_plasma_energy_over_polarisations_eV": 1.0, "polarisation_of_plasmon_and_onset": "in the direction in which the crystal conducts best", "lowest_plasmon_eV": 14.45, "interband_onset_eV": null, "reflectance_percent": {"450 nm": 43, "550 nm": 52, "633 nm": 49, "650 nm": 49}, "permittivity_at_633_nm": {"ε1": 2.4, "ε2": 18}, "interband_ε2": {"0.5 eV": 25, "0.75 eV": 26, "1 eV": 38, "1.25 eV": 27, "1.5 eV": 22, "2 eV": 18, "3 eV": 9.5, "5 eV": 9.1}, "colour_CIELAB": {"L*": 77, "a*": -4, "b*": 8, "C*": 8}, "sunlight_absorbed_by_an_opaque_piece_percent": 48, "daylight_through_a_10_nm_film_percent": 28, "width_of_hyperbolic_range_eV": 0.0, "absorption_of_a_small_sphere_in_water_um2_per_um3": {"400 to 700 nm": 20, "700 to 1350 nm": 5.5}, "mean_interband_ε2_from_800_to_2500_nm": 28}, "structure": {"cell": {"a": 5.802, "b": 4.128, "c": 7.734, "beta": 110.16}, "sites": [["Y", "2e", 0.2219, 0.25, 0.4458], ["Y", "2e", 0.2241, 0.25, 0.9121], ["Ni", "2e", 0.6289, 0.25, 0.2829], ["Ge", "2e", 0.6603, 0.25, 0.791]], "relaxed_in": "r²SCAN", "starting_structure": "a calculated one from the Alexandria database"}, "ground_state": {"method": "r²SCAN", "program": "dft", "energy_above_hull_meV_per_atom": 35, "magnetic_order": "none"}, "notes_on_the_results": {"notes": ["The free electrons' plasma energy is 2.07 eV (2.6 along c, 2.2 along b and 1.0 perpendicular to the bc plane). The plasmon is given for light polarised in the direction in which the crystal conducts best. That polarisation's ε₁ first rises through zero at 0.77 eV, but with an ε₂ of 30 that is too damped to count as a plasmon. The lowest zero that is sharp, or has little loss, is the plasmon at 14.45 eV.", "Up to 8 eV, the mean ε₂ of the transitions between bands has local peaks of 38 at 1.0 eV and 9.2 at 5.0 eV. For light polarised in the direction in which the crystal conducts best, the ε₂ of the transitions between bands is already over 1 at 0.3 eV, the lowest energy that is looked at, so no onset is given. A clear window, in which it stays under 1 just above the plasmon, is looked for only where the plasmon lies under 5 eV.", "At 633 nm, depending on the polarisation, the reflectance runs from 47 to 51%, a contrast of 4 points.", "The absorption of a small sphere of it in water has no strong, clear peak between 0.5 and 5 eV, but rises to 48 μm² per μm³ by 5 eV. The sphere's plasmon needs ε₁ near −3.5 and a small ε₂.", "From 2.69 eV to 3.74 eV, ε₁ is negative for one polarisation and positive for another, and that is the widest of several such stretches. But to count as hyperbolic it has to be larger in size than ε₂ in both, and no such range is 0.05 eV wide. Within that stretch it comes nearest at 3.64 eV, where ε is −0.40 + 7.8i at 9° from c and 1.2 + 7.3i nearly perpendicular to the bc plane."]}, "run_times": {"this_property": ["r²SCAN single point with independent-particle optics (8 atoms, 336 k-points, 80 empty bands, k·p interpolation between the k-points): 57 min on 4 vCPUs (AMD EPYC)."]}}